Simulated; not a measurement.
{"formula": "V4FeGe3", "space_group": "I4/mcm", "property": "orbital make-up of the electronic states", "method": {"name": "r²SCAN, with Löwdin's projections of the states", "program": "our DFT code", "known_error": "In our tests on 61 crystals, our DFT code and VASP agreed within 0.05 eV on a centre and 1 point on a share nine times in ten, but another choice of orbitals often changes a share by 10 to 60% of itself, and typically moves a centre by 0.1 eV, or by 0.3 for an early metal's d and 0.7 for a metal's p."}, "notes": ["Our DFT code projects the states on free atoms' orbitals, made orthogonal by Löwdin's method, and our own script averages over energy, so counts and shares are approximate.", "A shell's centre is the mean energy of the middle 80% of its filled states, over all its element's atoms, and its marks are the means around their 10% and 90% points. Its count includes its share of the bonds, so a formally empty shell has one too.", "Energies are from the Fermi level, and states are counted down to −12 eV, or −17 for V 3d, Ge 4s and Ge 4p. A shell may have gaps between its marks, so its centre is a mean and needn't be a level. Weight in a distant band can pull a mark far out, and the centre too.", "Densities of states are of both spins, and are converged to about 5%, except beside narrow peaks and in dips. Those at the Fermi level are averaged over about 0.1 eV, so beside a steep edge they take in its tail.", "The rest of the states lies in shells that aren't named, such as most elements' outer s, or in no orbital, as between the atoms. Most metals' empty p shells aren't projected on, so their neighbours' counts and shares take in part of that weight.", "The remaining notes are on the crystal's structure and ground state.", "r²SCAN can give a metal moments that are too large, or that the real one lacks, and can choose the wrong order."], "caution": "The crystal's structure or ground state is in some doubt; see the notes after the results.", "structure": {"cell": {"a": 9.606, "c": 4.802}, "sites": [["V", "16k", 0.0794, 0.2252, 0], ["Fe", "4b", 0, 0.5, 0.25], ["Ge", "4a", 0, 0, 0.25], ["Ge", "8h", 0.1615, 0.6615, 0]], "relaxed_in": "r²SCAN", "starting_structure": "a calculated one from the Alexandria database"}, "values": {"filled_shells": {"V 3d": {"electrons_per_atom": 4.0, "centre_eV": -1.78, "lower_mark_eV": -4.5, "upper_mark_eV": -0.4}, "Fe 3d": {"electrons_per_atom": 6.7, "centre_eV": -3.0, "lower_mark_eV": -4.8, "upper_mark_eV": -0.9}, "Ge 4s": {"electrons_per_atom": 1.4, "centre_eV": -9.64, "lower_mark_eV": -11.9, "upper_mark_eV": -5.4}, "Ge 4p": {"electrons_per_atom": 3.2, "centre_eV": -3.87, "lower_mark_eV": -6.9, "upper_mark_eV": -1.8}}, "states_at_the_fermi_level_per_eV_per_atom": 0.38, "mean_states_per_eV_per_atom_in_ranges_from_the_fermi_level": {"−1.5 to 0 eV": 0.88, "−0.3 to 0 eV": 0.62, "0 to 0.3 eV": 0.53, "0 to 1.5 eV": 0.79}, "shares_at_the_fermi_level_percent": {"V 3d": 72, "Fe 3d": 18, "Ge 4p": 5, "the rest": 4}, "states_at_the_fermi_level_per_eV_per_atom_of_its_element": {"V 3d": 0.54, "Fe 3d": 0.54, "Ge 4s": 0.003, "Ge 4p": 0.049}}, "ground_state": {"method": "r²SCAN", "program": "our DFT code", "energy_above_hull_meV_per_atom": 0, "magnetic_order": "ferrimagnetic"}, "notes_on_the_results": {"notes": ["Within 1.5 eV of the Fermi level the density of states, per eV and atom and averaged over about 0.1 eV, is highest (1.25) at the upper end of that range. Within 1.5 eV of the Fermi level it is lowest (0.37) at −0.05 eV.", "The remaining notes are on the crystal's structure and ground state.", "In its magnetic order, a distortion shifts atoms by up to 0.02 Å, which is averaged out in the structure that is given."]}, "run_times": {"this_property": ["Our DFT code, r²SCAN single point with density of states (16 atoms, 8×8×8 k-mesh, 15×15×15 k-mesh for the density of states, spin-polarised): 5.6 min on 16 vCPUs (Intel Xeon)."]}}